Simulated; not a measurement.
{"formula": "Na6MnF12", "space_group": "P-1", "property": "band gap", "method": {"name": "HSE06, without phonons or spin–orbit coupling", "program": "dft", "known_error": "In our tests on 44 magnetic insulators of 3d metals, HSE06 missed the measured gap, mostly an edge of absorption, by 0.7 eV on average, and was usually too wide."}, "notes": ["Those differ slightly, which adds to the error of any difference between the runs, and can by itself fail a check.", "Coordinates of k are in the reciprocal axes of the conventional cell.", "The remaining notes are on the crystal's structure and ground state.", "r²SCAN+U can choose the wrong magnetic order, or give one to a crystal that really has none."], "caution": "The crystal's structure or ground state is in some doubt; see the notes after the results.", "values": {"band_gap_eV": 2.18, "gap_type": "direct", "valence_top_at": "zone-boundary point k = (0.5, −0.5, 0)", "conduction_bottom_at": "zone-boundary point k = (0.5, −0.5, 0)", "least_direct_gap_eV": 2.18, "sizes_of_the_largest_moments_within_atomic_spheres_μB": {"Mn": 2.54, "F": 0.48}}, "structure": {"cell": {"a": 6.28, "b": 6.398, "c": 6.454, "alpha": 101.72, "beta": 93.56, "gamma": 99.99}, "sites": [["Na", "2i", 0.1594, 0.2764, 0.6035], ["Na", "2i", 0.2982, 0.5878, 0.1269], ["Na", "2i", 0.3821, 0.8312, 0.7137], ["Mn", "1a", 0, 0, 0], ["F", "2i", 0.0271, 0.9382, 0.7156], ["F", "2i", 0.0308, 0.2834, 0.9853], ["F", "2i", 0.1309, 0.5656, 0.4408], ["F", "2i", 0.2902, 0.0205, 0.0491], ["F", "2i", 0.4044, 0.5293, 0.8029], ["F", "2i", 0.4757, 0.1453, 0.5954]], "relaxed_in": "r²SCAN+U (U = 1.7 eV on Mn)", "starting_structure": "a calculated one from the Alexandria database"}, "ground_state": {"method": "r²SCAN+U", "program": "dft", "energy_above_hull_meV_per_atom": 26, "band_gap_eV": 0.88, "magnetic_order": "ferrimagnetic", "kind_of_order_is_decided_in_this_method": false}, "notes_on_the_results": {"notes": ["Both edges belong to the majority spin.", "The valence bands are as high at the zone-boundary point k = (0, 0.5, 0), to within 0.01 eV.", "The remaining notes are on the crystal's structure and ground state.", "The crystal's relaxation began in space group R-3 with 19 atoms in the primitive cell, and didn't keep that symmetry.", "The magnetic order is undecided, since the lowest states are too close to rank with confidence."]}, "run_times": {"this_property": ["HSE06 single point with band energies (19 atoms, 36 k-points, bands at 7 k-points, spin-polarised): 64 s on 16 vCPUs (Intel Xeon).", "PBEsol+U single point (19 atoms, 18 k-points, spin-polarised): 7 s on 4 vCPUs (Intel Xeon).", "PBEsol+U single point (19 atoms, 18 k-points, spin-polarised): 8 s on 16 vCPUs (Intel Xeon).", "HSE06 single point with band energies, 2 runs (19 atoms, 36 k-points, bands at 7 k-points, spin-polarised): 7.8 to 9.1 min each on 16 vCPUs (Intel Xeon).", "PBEsol+U search for the lowest filling of the orbitals (19 atoms, 18 k-points, spin-polarised, light settings): 18 s on 4 vCPUs (Intel Xeon).", "Together these used 4.9 vCPU-hours."]}}